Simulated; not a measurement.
{"formula": "Ca2NiO3Br", "space_group": "P4/nmm", "property": "Bader charges", "method": {"name": "r²SCAN+U+rVV10 (U = 2.4 eV on Ni), with Bader's analysis of the density", "program": "our DFT code", "known_error": "In our tests on over 100 crystals, our DFT code's and VASP's mean charges of an element differed by 0.01 e in the median, and by about 0.3 e at most, in perchlorates, where our DFT code's match a calculation with all the electrons."}, "notes": ["Sites are numbered by element in the order of the structure's list, and are given only where an element's atoms differ by 0.05 e or more.", "A Bader charge is not an oxidation state: in a salt it's usually smaller, and in an alloy it also counts how the atoms share the space.", "Our own script averages the atoms' charges, and gives any maximum of the density on a bond between two like atoms of a non-metal or metalloid to those atoms.", "Electrons between the atoms, as in an electride, count as an atom's unless the density has a maximum there.", "The remaining notes are on the crystal's structure and ground state.", "r²SCAN+U+rVV10 can choose the wrong magnetic order, or give one to a crystal that really has none."], "caution": "The crystal's structure or ground state is in some doubt; see the notes after the results.", "structure": {"origin_choice": 2, "cell": {"a": 3.731, "c": 14.834}, "sites": [["Ca", "2c", 0.25, 0.25, 0.0857], ["Ca", "2c", 0.25, 0.25, 0.3099], ["Ni", "2c", 0.25, 0.25, 0.8072], ["O", "2c", 0.25, 0.25, 0.9354], ["O", "4f", 0.75, 0.25, 0.2106], ["Br", "2c", 0.25, 0.25, 0.5953]], "relaxed_in": "r²SCAN+U+rVV10 (U = 2.4 eV on Ni)", "starting_structure": "a calculated one, made by putting other elements into a structure from the Materials Project or the Crystallography Open Database and relaxing it with the learned potential PET-OMat"}, "values": {"mean_charges_e": {"Ca": 1.57, "Ni": 1.38, "O": -1.26, "Br": -0.76}, "charges_of_unlike_sites_e": {"O1": -1.33, "O2": -1.22}, "mean_basin_volumes_Å3": {"Ca": 11.9, "Ni": 7.8, "O": 12.8, "Br": 33.3}}, "ground_state": {"method": "r²SCAN+U+rVV10", "program": "our DFT code", "energy_above_hull_meV_per_atom": 41, "magnetic_order": "ferromagnetic", "kind_of_order_is_decided_in_this_method": false}, "notes_on_the_results": {"notes": ["The remaining notes are on the crystal's structure and ground state.", "The magnetic order is undecided, since the lowest states are too close to rank with confidence.", "The Ni ions lie on a symmetry axis and, by a rough count from the net moment, may have their d level partly filled, and no run started from a Jahn–Teller distortion that alternates from ion to ion. So r²SCAN+U+rVV10 could have missed a gap that needs such a distortion, or an order of the orbitals or charges.", "The crystal comes out as a metal with its U, which suits insulators: a U favours moments, and an order of charges or orbitals that would open a gap can be missed."]}, "run_times": {"this_property": ["Our DFT code, r²SCAN+U+rVV10 single point with Bader charges (14 atoms, 484 k-points, spin-polarised): 49 s on 16 vCPUs (Intel Xeon)."]}}